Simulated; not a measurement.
{"formula": "Tl3Mg2Cl7", "space_group": "Cmmm", "property": "relaxed structure and formation energy", "method": {"name": "r²SCAN+rVV10", "program": "our DFT code"}, "notes": ["A learned potential took the relaxation's first steps, and DFT finished it. No distortion of lower symmetry was looked for, except any that an order of spins or orbitals brings, so the crystal may be unstable against one.", "The values with spin–orbit coupling rest on a further run, with no atom moved. All the others leave it out. In our tests on six compounds, our DFT code and VASP differed by 0.01 eV per atom on average in the coupling's effect on the formation energy.", "The hull is built from a list of measured and predicted phases of these elements, in the same method. Most of those were relaxed by a learned potential and then loosely by DFT, which in a few left the potential's cell as it was.", "Without spin–orbit coupling, which lowers free atoms of Tl, Pb, Bi and Po, the cohesive energy is too high.", "A label such as Tl1 counts that element's sites, in the structure's order.", "The formation energy is relative to hcp Tl, hcp Mg and Cl₂ molecules.", "Our list of phases has no other structure of this formula, so none was compared.", "Without spin–orbit coupling, the gap in r²SCAN+rVV10 of a halide of Tl or Pb is typically about 10% too narrow.", "With spin–orbit coupling a gap in r²SCAN+rVV10 is usually too narrow, so it needn't be nearer the real one than the gap without."], "structure": {"cell": {"a": 4.981, "b": 24.718, "c": 4.858}, "sites": [["Tl", "2a", 0, 0, 0], ["Tl", "4i", 0, 0.1903, 0], ["Mg", "4j", 0, 0.3979, 0.5], ["Cl", "2c", 0.5, 0, 0.5], ["Cl", "4i", 0, 0.4011, 0], ["Cl", "4j", 0, 0.0985, 0.5], ["Cl", "4j", 0, 0.3001, 0.5]], "relaxed_in": "r²SCAN+rVV10", "before_relaxation": {"source": "a calculated one from the Alexandria database", "space_group": "Cmmm", "cell": {"a": 5.052, "b": 25.902, "c": 4.962}, "sites": [["Tl", "2a", 0, 0, 0], ["Tl", "4i", 0, 0.1831, 0], ["Mg", "4j", 0, 0.4008, 0.5], ["Cl", "2c", 0.5, 0, 0.5], ["Cl", "4i", 0, 0.4038, 0], ["Cl", "4j", 0, 0.0959, 0.5], ["Cl", "4j", 0, 0.3065, 0.5]]}}, "values": {"formation_energy_eV_per_atom": -1.723, "energy_above_hull_meV_per_atom": 21, "cohesive_energy_eV_per_atom": 3.38, "band_gap_eV": 3.9, "gap_is_direct": false, "least_direct_gap_eV": 4.06, "density_g_per_cm3": 5.05, "volume_Å3_per_atom": 24.92, "magnetic_order": "none", "formation_energy_with_spin_orbit_eV_per_atom": -1.675, "band_gap_with_spin_orbit_eV": 3.63, "least_direct_gap_with_spin_orbit_eV": 3.8, "dimensions_of_bonding": 3, "is_polar": false, "nearest_neighbours_Å": {"Mg–Cl": 2.42, "Tl–Cl": 3.32}, "neighbours": {"Tl1": "12 Cl (4 at 3.44, 4 at 3.48 and 4 at 3.49 Å) [TlCl₁₂ cuboctahedron]", "Tl2": "10 Cl at 3.32 to 3.64 Å", "Mg": "6 Cl at 2.42 to 2.52 Å [MgCl₆ octahedron]", "Cl1, Cl2 and Cl3": "2 Mg at 2.43 to 2.52 Å (176 to 180° apart) and 4 Tl at 3.32 to 3.49 Å", "Cl4": "1 Mg at 2.42 Å and 6 Tl (4 at 3.49 and 2 at 3.64 Å)"}, "shortest_distances_of_other_pairs_Å": {"Tl–Tl": 3.86}, "lowest_mixture_of_other_formulas": [{"formula": "TlMgCl3", "space_group": "Pnma", "share_of_atoms": 0.833, "formation_energy_eV_per_atom": -1.85, "structure_is_from": "OQMD"}, {"formula": "TlCl", "space_group": "Pm-3m", "share_of_atoms": 0.167, "formation_energy_eV_per_atom": -1.214, "structure_is_from": "the Materials Project"}], "energy_above_that_mixture_meV_per_atom": 21}, "notes_on_the_results": {"notes": ["Through its 12 Cl, Tl1 shares faces with 6 Tl and 8 Mg, and corners with 12 Tl. Through its 10 Cl, Tl2 shares faces with 7 Tl and 4 Mg, edges with 4 Tl, and corners with 8 Tl and 2 Mg. Through its 6 Cl, Mg shares faces with 8 Tl, and corners with 2 Tl and 5 Mg (Mg–Cl–Mg 176 to 180°).", "The crystal's strongest bonds, judged by their lengths, formed layers before its relaxation, and now form a three-dimensional network. A bond that joins them, Tl–Cl, has shortened from 4.05 to 3.64 Å.", "No moments survive from a start with parallel spins.", "The band gap is indirect, from the zone-boundary point k = (0, 0, 0.5) to a point near k = (0.46, 0.95, 0). The least direct gap lies at a point near k = (0.48, 1, 0). Here k is in the reciprocal axes of the conventional cell."], "on_the_method": {"known_error": "On compounds with a large volume per atom in our tests, it missed measured formation enthalpies by 0.06 eV per atom and volumes by 1.7% on average. Its competing phases and elements may have used any of our builds. Put on one zero, their energies agreed within 0.13 meV per atom in nine of ten, but about one magnetic run in fifty ended in another state."}}, "run_times": {"relaxation_and_ground_state": ["The learned potential PET-MAD, first guess at the structure, which DFT may not use (12 atoms): 13 s on 4 vCPUs (Intel Xeon).", "Our DFT code, r²SCAN+rVV10 single point, 2 runs (12 atoms): 6 s (20 k-points) and 18 s (30 k-points, spin-polarised) on 4 vCPUs (Intel Xeon).", "Our DFT code, r²SCAN+rVV10 relaxation (12 atoms, 30 k-points, 7 steps): 23 s on 4 vCPUs (Intel Xeon).", "Our DFT code, r²SCAN+rVV10 relaxation (12 atoms, 128 k-points, 2 steps): 5 s on 16 vCPUs (Intel Xeon).", "Our DFT code, r²SCAN+rVV10 single point with band energies, 3 runs (12 atoms, 30 k-points): from 6 s (bands at 85 k-points) to 10 s (bands at 56 k-points) on 16 vCPUs (Intel Xeon), summing to 22 s.", "Our DFT code, r²SCAN+rVV10+SOC single point with band energies, 2 runs (12 atoms, 20 k-points): 6 s (bands at 12 k-points) and 11 s (with a search for the band edges over many further k-points) on 16 vCPUs (Intel Xeon).", "Together these used 16 vCPU-minutes."]}}